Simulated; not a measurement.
{"formula": "C18H18Cu3N18Na2O6", "space_group": "P-1", "property": "Bader charges", "method": {"name": "r²SCAN+rVV10, with Bader's analysis of the density", "program": "our DFT code", "known_error": "In our tests on over 100 crystals, our DFT code's and VASP's mean charges of an element differed by 0.01 e in the median, and by about 0.3 e at most, in perchlorates, where our DFT code's match a calculation with all the electrons."}, "notes": ["Sites are numbered by element in the order of the structure's list, and are given only where an element's atoms differ by 0.05 e or more.", "A Bader charge is not an oxidation state: in a salt it's usually smaller, and in an alloy it also counts how the atoms share the space.", "Our own script averages the atoms' charges, and gives any maximum of the density on a bond between two like atoms of a non-metal or metalloid to those atoms.", "The remaining notes are on the crystal's structure and ground state.", "r²SCAN makes azides too stable beside N₂. So an azide can seem stable though the real one would release energy by giving off N₂.", "Without a U, the gap in r²SCAN+rVV10 of a compound with moments on an open d shell can be several times too narrow.", "r²SCAN+rVV10 can choose the wrong magnetic order, or give one to a crystal that really has none."], "caution": "The crystal's structure or ground state is in some doubt; see the notes after the results.", "values": {"mean_charges_e": {"Na": 0.9, "Cu": 1.14, "C": 0.27, "O": -1.2, "N": -0.22, "H": 0.06}, "charges_of_unlike_sites_e": {"Cu1": 1.27, "Cu2": 1.07, "C1": 0.5, "C2": 0.76, "C3": -0.04, "C4": -0.04, "C5": -0.02, "C6": 0.44, "C7": 0.85, "C8": -0.04, "C9": -0.02, "N1": -0.38, "N2": -0.21, "N3": -0.36, "N4": -0.04, "N5": -0.33, "N6": -0.17, "N7": -0.21, "N8": -0.12, "N9": -0.13, "H1": 0.12, "H2": 0.04, "H3": 0.08, "H4": 0.07, "H5": 0.09, "H6": 0.07, "H7": 0.02, "H8": 0.04, "H9": 0.02}, "mean_basin_volumes_Å3": {"Na": 8.5, "Cu": 10.7, "C": 9.3, "O": 13.7, "N": 14.5, "H": 6.6}}, "structure": {"cell": {"a": 8.945, "b": 9.205, "c": 10.497, "alpha": 62.95, "beta": 69.78, "gamma": 66.97}, "sites": [["Na", "2i", 0.3253, 0.8979, 0.1411], ["Cu", "1a", 0, 0, 0], ["Cu", "2i", 0.0485, 0.549, 0.102], ["C", "2i", 0.0352, 0.1408, 0.3088], ["C", "2i", 0.0409, 0.8764, 0.7811], ["C", "2i", 0.0508, 0.7522, 0.615], ["C", "2i", 0.2095, 0.7809, 0.7881], ["C", "2i", 0.2182, 0.6589, 0.623], ["C", "2i", 0.2912, 0.0529, 0.3876], ["C", "2i", 0.2954, 0.7887, 0.8753], ["C", "2i", 0.2959, 0.6734, 0.7066], ["C", "2i", 0.4634, 0.9392, 0.3566], ["O", "2i", 0.05, 0.0237, 0.1486], ["O", "2i", 0.1962, 0.0467, 0.3047], ["O", "2i", 0.2387, 0.8721, 0.9569], ["N", "2i", 0.0638, 0.2658, 0.8294], ["N", "2i", 0.1028, 0.2891, 0.7011], ["N", "2i", 0.1403, 0.3969, 0.9893], ["N", "2i", 0.1448, 0.3028, 0.5805], ["N", "2i", 0.2509, 0.4704, 0.1722], ["N", "2i", 0.2697, 0.2919, 0.9815], ["N", "2i", 0.272, 0.5453, 0.2294], ["N", "2i", 0.2992, 0.6136, 0.2844], ["N", "2i", 0.3937, 0.1886, 0.9734], ["H", "2i", 0.0086, 0.2614, 0.4517], ["H", "2i", 0.2324, 0.0083, 0.5035], ["H", "2i", 0.283, 0.577, 0.5607], ["H", "2i", 0.2904, 0.1845, 0.3527], ["H", "2i", 0.4266, 0.7134, 0.8698], ["H", "2i", 0.4241, 0.6017, 0.7131], ["H", "2i", 0.4611, 0.8086, 0.3916], ["H", "2i", 0.4558, 0.0639, 0.5841], ["H", "2i", 0.4806, 0.0152, 0.7598]], "relaxed_in": "r²SCAN+rVV10", "starting_structure": "a measured one from the Crystallography Open Database"}, "ground_state": {"method": "r²SCAN+rVV10", "program": "our DFT code", "energy_above_hull_meV_per_atom": 374, "magnetic_order": "ferromagnetic", "kind_of_order_is_decided_in_this_method": false}, "notes_on_the_results": {"notes": ["The basins leave out 2% of the cell, where the density is under 0.001 electrons per bohr³.", "The remaining notes are on the crystal's structure and ground state.", "Its volume ends 6% smaller than in the measured structure from which it began. The calculation leaves out thermal and zero-point expansion.", "The magnetic order is undecided, since the lowest states are too close to rank with confidence."]}, "run_times": {"this_property": ["Our DFT code, r²SCAN+rVV10 single point with Bader charges (65 atoms, 64 k-points, spin-polarised): 3.4 min on 16 vCPUs (AMD EPYC)."]}}